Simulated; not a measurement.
{"material": "amorphous SiO₂/largely crystalline HfO₂ with an oxide layer of 75% La and 25% Li", "family": "dipole layers between amorphous silica and largely crystalline hafnia", "design": {"dopant": "La", "codopant": "Li", "share": 25}, "added_cations_1e14_per_cm2": {"La": 5.44, "Li": 1.81}, "method": "Learned potentials made this structure. NEP89 quenched the two films, and PET-MAD relaxed them, and then, with every mass set to 25 u, melted the middle of the stack at 5000 K, held it at 3200 K for 4.5 ps, cooled it to 1400 K in 9 ps and then to 100 K, and relaxed it. r²SCAN at 500 eV (PAW, Γ point, dipole correction) then relaxed it for up to 12 steps, towards 0.12 eV/Å. Atoms tagged 0 stayed where the potentials put them, and those tagged 2 moved as one body. The undoped stacks' and crystalline oxides' values were calculated beforehand in the DFT code, with the same PAW files. A threshold shift is the vacuum step of a blank, which is the same stack with a layer of HfO₂, less this stack's.", "check_against_measurements": "This method missed its check: for six elements, differences between mean shifts were 0.32 V off, where 0.25 was allowed and predicting no change gives 0.44. That supports a large change's direction, and not its size. The other quantities are unchecked. No measured shift was compared for Li.", "limits": "There is no silicon channel, gate metal or fixed charge, and the layer was put at the interface by hand. The potentials have no explicit long-range electrostatics. PET-MAD's energies favour large dipoles more than r²SCAN's do, so it probably exaggerates differences between layers. The slab's free faces can set its gap. The melt's height is fixed by an assumed volume for each oxide, which the added thickness mostly repeats.", "note": "This is one small glass. Its step scatters from glass to glass by 0.6 to 1.2 V, depending on the layer, so only the mean of many is a prediction. A state's shares are as the DFT code divides it among the atoms, and another division would give other shares.", "zero_of_the_shifts": "The blank only adds HfO₂ to HfO₂, which should shift nothing, yet its vacuum step lies 0.26 ± 0.05 V from that of the stack with no layer, for an unknown cause. So the zero of these shifts is unsure by about that much, and those from the blank were mostly more negative than the measured ones.", "threshold_shift_of_all_cells_V": {"mean": -0.738, "standard_error": 0.068, "cells": 127, "mean_from_the_stack_with_no_layer": -0.471}, "r2SCAN": {"vacuum_step_hafnia_less_silica_eV": -1.146, "slab_gap_eV": 4.145, "highest_filled_state_shares": {"O": 0.86, "Si": 0.01, "Hf": 0.01, "La": 0.12, "Li": 0.01}, "lowest_empty_state_shares": {"O": 0.39, "Si": 0.0, "Hf": 0.61, "La": 0.0, "Li": 0.0}, "threshold_shift_V": -0.676, "largest_force_left_eV_per_angstrom": 0.468, "dopants": {"La": {"effective_coordination_number": 5.39, "oxygen_bond_angstrom": 2.404, "share_of_its_oxygens_on_Si": 0.48, "share_of_its_oxygens_on_Hf": 0.52}, "Li": {"effective_coordination_number": 3.72, "oxygen_bond_angstrom": 2.033, "share_of_its_oxygens_on_Si": 0.75, "share_of_its_oxygens_on_Hf": 0.25}}, "Si_O_Si_bridges": 43, "oxygens_on_one_Si": 10, "O_O_bonds": 0}, "structure_from_the_learned_potentials": {"cell_angstrom": [10.5, 10.5, 29.0], "elements": "O O Si O O O O O O Si Si Si Si O O Si O Si O O O Si Si O O Si O O Si O O O O Si O Si Si O O Si O O O O O O O O Si O O O Si O O O O Si Si Si Si O Si Si O O O O O Si O O Hf O O Hf O Hf Hf O O O Hf Hf O O Hf O Hf O Hf O O O Hf O Hf O O O O O Hf O O O O O O O O O O O O O O O O Hf O O Hf Hf O O O Hf O O Hf Hf O O O Hf O O Hf Hf O Hf Hf Hf O O O La La Li La La La O O La O O O O Li O", "tags": "110010010100100011101110111010101001111001101001011001010110000100111010212121212121211122222212111112212222111211112111111211222211222212212122111111111111111111", "positions_angstrom": [[2.704, 7.723, 14.322], [4.135, 8.374, 9.914], [0.344, 5.976, 6.217], [9.718, 9.804, 5.406], [3.235, 3.885, 10.418], [4.152, 6.838, 7.904], [7.251, 0.693, 5.29], [10.027, 6.579, 10.432], [0.529, 8.757, 7.524], [5.837, 2.423, 11.978], [0.458, 9.596, 8.896], [3.5, 6.407, 6.477], [0.631, 6.236, 11.572], [6.832, 5.11, 6.767], [0.654, 3.058, 7.949], [5.507, 4.121, 6.635], [7.12, 10.228, 9.769], [8.27, 9.422, 10.591], [7.858, 5.77, 9.08], [6.113, 8.684, 7.91], [3.073, 2.043, 8.658], [7.056, 5.238, 12.918], [8.405, 6.439, 10.439], [4.323, 5.068, 6.02], [8.698, 10.068, 12.03], [2.746, 8.418, 10.769], [0.929, 4.649, 11.504], [5.189, 3.599, 8.143], [1.432, 1.979, 8.859], [5.562, 2.706, 5.763], [8.211, 5.24, 14.146], [8.28, 10.356, 7.493], [7.201, 1.562, 11.839], [6.818, 10.139, 8.176], [4.544, 0.043, 5.373], [4.225, 3.027, 9.365], [1.972, 3.388, 11.355], [4.764, 1.764, 12.928], [9.619, 9.354, 9.726], [5.759, 1.071, 5.927], [3.595, 9.379, 7.524], [10.437, 6.517, 13.03], [7.978, 5.435, 11.605], [9.48, 6.137, 7.147], [1.934, 2.758, 12.828], [8.721, 3.647, 7.497], [3.735, 7.748, 5.515], [2.006, 7.028, 11.21], [0.486, 8.895, 5.89], [1.196, 2.242, 10.449], [7.759, 7.894, 10.738], [1.92, 6.02, 6.695], [4.563, 8.34, 8.328], [8.619, 8.201, 17.894], [1.916, 9.595, 5.445], [5.939, 6.286, 13.236], [0.292, 7.362, 5.321], [3.357, 9.065, 13.757], [8.215, 0.91, 12.891], [8.717, 0.44, 6.022], [3.476, 9.358, 5.896], [0.119, 4.393, 5.738], [10.071, 3.192, 6.732], [9.768, 5.845, 14.404], [9.642, 1.796, 6.02], [0.574, 0.648, 8.52], [2.989, 9.26, 12.133], [5.332, 2.506, 10.422], [6.391, 3.764, 12.776], [8.234, 5.179, 7.634], [1.669, 9.266, 9.912], [5.866, 0.78, 7.523], [6.666, 5.867, 22.184], [8.446, 5.619, 18.023], [4.918, 6.981, 21.893], [6.741, 6.92, 18.064], [6.665, 4.494, 23.656], [5.134, 4.375, 19.55], [1.419, 3.204, 23.284], [6.741, 5.658, 20.069], [3.168, 4.495, 23.654], [6.686, 0.332, 20.002], [8.418, 8.454, 23.279], [3.174, 1.315, 18.11], [1.42, 9.709, 21.697], [3.238, 1.99, 16.244], [8.395, 4.261, 19.546], [10.113, 3.079, 19.78], [3.166, 5.867, 22.181], [3.167, 9.744, 23.656], [10.168, 0.621, 22.18], [10.167, 4.497, 23.656], [3.168, 2.054, 23.71], [6.668, 7.304, 23.708], [1.408, 9.39, 19.58], [1.419, 4.458, 21.7], [10.122, 6.875, 18.315], [10.136, 5.642, 20.048], [3.14, 5.782, 16.435], [7.578, 0.576, 14.341], [3.108, 8.244, 19.812], [8.416, 4.459, 21.701], [8.418, 3.203, 23.283], [1.387, 7.928, 17.929], [10.168, 2.056, 23.708], [3.167, 7.303, 23.706], [4.918, 1.732, 21.893], [10.168, 7.306, 23.707], [10.374, 9.611, 14.515], [8.467, 0.323, 17.944], [4.933, 0.14, 17.934], [8.416, 9.708, 21.696], [10.167, 8.285, 19.821], [10.134, 0.331, 20.036], [6.675, 8.346, 19.563], [8.389, 2.84, 17.996], [8.417, 6.983, 21.892], [3.168, 5.332, 19.797], [5.452, 5.329, 17.862], [6.578, 1.669, 18.373], [3.177, 0.306, 20.012], [4.611, 2.628, 18.723], [10.185, 1.609, 18.309], [6.667, 0.618, 22.183], [1.778, 2.797, 18.449], [6.446, 2.056, 16.41], [10.167, 9.747, 23.649], [1.419, 8.454, 23.28], [4.917, 9.705, 21.698], [1.419, 1.735, 21.893], [8.431, 9.513, 19.542], [1.232, 4.284, 19.641], [4.918, 4.456, 21.698], [6.668, 2.054, 23.709], [6.668, 9.745, 23.655], [4.918, 8.451, 23.282], [1.06, 5.354, 17.964], [8.417, 1.734, 21.892], [3.167, 0.618, 22.184], [3.029, 6.739, 18.173], [1.417, 6.984, 21.891], [4.857, 9.331, 19.518], [10.167, 5.869, 22.184], [4.918, 3.203, 23.282], [6.811, 7.521, 16.158], [9.478, 1.898, 13.206], [2.726, 10.424, 14.375], [1.84, 3.823, 16.088], [8.451, 2.851, 15.547], [0.964, 8.076, 14.999], [0.94, 0.438, 13.094], [4.86, 6.848, 15.137], [8.53, 9.119, 15.673], [10.442, 2.189, 16.397], [4.92, 9.082, 14.169], [4.948, 0.9, 14.982], [6.743, 3.117, 19.836], [0.004, 4.436, 14.694], [4.72, 7.831, 17.938], [1.347, 0.232, 18.061], [0.092, 3.477, 13.047], [9.892, 6.928, 15.591]]}, "structure_after_r2SCAN": {"cell_angstrom": [10.5, 10.5, 29.0], "elements": "O O Si O O O O O O Si Si Si Si O O Si O Si O O O Si Si O O Si O O Si O O O O Si O Si Si O O Si O O O O O O O O Si O O O Si O O O O Si Si Si Si O Si Si O O O O O Si O O Hf O O Hf O Hf Hf O O O Hf Hf O O Hf O Hf O Hf O O O Hf O Hf O O O O O Hf O O O O O O O O O O O O O O O O Hf O O Hf Hf O O O Hf O O Hf Hf O O O Hf O O Hf Hf O Hf Hf Hf O O O La La Li La La La O O La O O O O Li O", "tags": "110010010100100011101110111010101001111001101001011001010110000100111010212121212121211122222212111112212222111211112111111211222211222212212122111111111111111111", "positions_angstrom": [[2.889, 7.353, 14.007], [4.172, 8.428, 9.908], [0.344, 5.976, 6.217], [9.718, 9.804, 5.406], [3.363, 3.9, 10.416], [4.152, 6.838, 7.904], [7.251, 0.693, 5.29], [10.154, 6.544, 10.228], [0.529, 8.757, 7.524], [6.006, 2.292, 11.864], [0.458, 9.596, 8.896], [3.5, 6.407, 6.477], [0.717, 6.268, 11.434], [6.832, 5.11, 6.767], [0.654, 3.058, 7.949], [5.507, 4.121, 6.635], [7.123, 10.104, 9.768], [8.281, 9.278, 10.56], [7.828, 5.754, 9.057], [6.113, 8.684, 7.91], [3.085, 2.036, 8.669], [7.244, 5.079, 12.662], [8.546, 6.344, 10.364], [4.323, 5.068, 6.02], [8.698, 9.84, 12.03], [2.767, 8.49, 10.736], [1.03, 4.687, 11.428], [5.189, 3.599, 8.143], [1.436, 1.984, 8.881], [5.562, 2.706, 5.763], [8.235, 5.336, 14.006], [8.28, 10.356, 7.493], [7.341, 1.414, 11.634], [6.818, 10.139, 8.176], [4.544, 0.043, 5.373], [4.267, 2.998, 9.355], [2.095, 3.438, 11.346], [4.912, 1.683, 12.822], [9.607, 9.292, 9.669], [5.759, 1.071, 5.927], [3.595, 9.379, 7.524], [10.435, 6.582, 12.85], [8.333, 5.186, 11.469], [9.48, 6.137, 7.147], [2.129, 2.935, 12.865], [8.721, 3.647, 7.497], [3.735, 7.748, 5.515], [2.085, 7.057, 11.118], [0.486, 8.895, 5.89], [1.256, 2.327, 10.459], [7.842, 7.734, 10.758], [1.92, 6.02, 6.695], [4.563, 8.34, 8.328], [8.678, 8.07, 17.472], [1.916, 9.595, 5.445], [5.989, 6.023, 12.642], [0.292, 7.362, 5.321], [3.483, 8.777, 13.592], [8.37, 0.798, 12.695], [8.717, 0.44, 6.022], [3.476, 9.358, 5.896], [0.119, 4.393, 5.738], [10.071, 3.192, 6.732], [9.848, 5.822, 14.19], [9.642, 1.796, 6.02], [0.574, 0.648, 8.52], [2.993, 9.304, 12.112], [5.428, 2.455, 10.35], [6.739, 3.532, 12.74], [8.234, 5.179, 7.634], [1.702, 9.289, 9.853], [5.866, 0.78, 7.523], [6.809, 5.742, 21.668], [8.586, 5.477, 17.524], [5.06, 6.856, 21.377], [6.875, 6.798, 17.644], [6.808, 4.369, 23.14], [5.259, 4.26, 19.04], [1.562, 3.079, 22.768], [6.883, 5.549, 19.565], [3.311, 4.37, 23.139], [6.798, 0.22, 19.514], [8.561, 8.329, 22.764], [3.275, 1.237, 17.592], [1.563, 9.584, 21.182], [3.177, 1.816, 15.669], [8.552, 4.154, 19.05], [10.266, 2.967, 19.282], [3.309, 5.742, 21.666], [3.31, 9.619, 23.14], [10.31, 0.496, 21.664], [10.31, 4.372, 23.141], [3.31, 1.929, 23.195], [6.81, 7.179, 23.193], [1.542, 9.282, 19.049], [1.562, 4.333, 21.184], [10.253, 6.76, 17.719], [10.28, 5.528, 19.523], [3.366, 5.62, 16.036], [7.683, 0.528, 14.152], [3.228, 8.137, 19.327], [8.558, 4.334, 21.186], [8.561, 3.078, 22.768], [1.564, 7.849, 17.352], [10.31, 1.93, 23.192], [3.309, 7.178, 23.191], [5.06, 1.607, 21.378], [10.31, 7.182, 23.192], [10.587, 9.464, 14.642], [8.546, 0.214, 17.46], [5.08, 0.06, 17.405], [8.559, 9.583, 21.18], [10.333, 8.181, 19.261], [10.277, 0.225, 19.511], [6.789, 8.251, 19.128], [8.559, 2.715, 17.518], [8.56, 6.858, 21.377], [3.312, 5.234, 19.314], [5.617, 5.196, 17.36], [6.712, 1.572, 17.91], [3.309, 0.199, 19.475], [4.696, 2.533, 18.239], [10.323, 1.502, 17.818], [6.81, 0.493, 21.668], [1.891, 2.697, 17.927], [6.473, 2.096, 16.01], [10.31, 9.622, 23.134], [1.561, 8.329, 22.764], [5.06, 9.58, 21.183], [1.562, 1.61, 21.377], [8.557, 9.396, 19.05], [1.372, 4.192, 19.128], [5.061, 4.331, 21.182], [6.811, 1.929, 23.194], [6.811, 9.62, 23.139], [5.061, 8.326, 22.767], [1.23, 5.268, 17.458], [8.56, 1.61, 21.377], [3.31, 0.493, 21.668], [3.181, 6.662, 17.716], [1.56, 6.859, 21.376], [4.99, 9.24, 19.014], [10.309, 5.744, 21.668], [5.061, 3.078, 22.766], [6.939, 7.338, 15.728], [9.602, 1.788, 13.027], [2.993, 9.895, 14.658], [2.048, 3.889, 15.52], [8.461, 2.856, 15.13], [1.342, 8.055, 15.155], [1.232, 0.789, 14.145], [5.096, 6.546, 14.669], [8.578, 8.966, 15.255], [10.587, 1.994, 15.844], [5.098, 8.794, 13.765], [5.152, 0.582, 14.737], [6.875, 3.018, 19.331], [0.014, 4.362, 14.34], [4.876, 7.728, 17.487], [1.472, 0.133, 17.534], [-0.037, 3.434, 12.626], [10.088, 6.766, 15.479]]}, "run_times": ["melt and quench of 2 cells with the learned potential PET-MAD, 64 runs (162 atoms): 2,010 to 5,324 s each on 4 vCPUs (AMD EPYC, Intel Xeon).", "r²SCAN relaxation, 127 runs (162 atoms): 122 to 1,111 s each on 16 vCPUs (AMD EPYC, Intel Xeon).", "HSE06 single point, 4 runs (162 atoms): 418 to 564 s each on 16 vCPUs (AMD EPYC)."]}